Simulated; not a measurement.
{"formula": "C14H23NOSi", "space_group": "P-1", "property": "band gap", "method": {"name": "HSE06, without phonons or spin–orbit coupling, but for the values that name the coupling", "program": "dft", "known_error": "In our tests on crystals of molecules or rare-gas atoms, HSE06's gap was 2 to 4.6 eV narrower than our G₀W₀'s and 3.8 narrower than one measured band gap, though 0.3 above one edge of absorption."}, "notes": ["Coordinates of k are in the reciprocal axes of the conventional cell."], "values": {"band_gap_eV": 6.49, "gap_type": "indirect", "valence_top_at": "zone-boundary point k = (0.5, −0.5, 0)", "conduction_bottom_at": "Γ", "least_direct_gap_eV": 6.77, "least_direct_gap_at": "zone-boundary point k = (−0.5, 0.5, 0.5)", "band_gap_with_spin_orbit_eV": 6.49}, "structure": {"cell": {"a": 6.55, "b": 9.323, "c": 12.055, "alpha": 107.31, "beta": 102.81, "gamma": 98.02}, "sites": [["N", "2i", 0.1533, 0.2709, 0.0158], ["H", "2i", -0.0052, 0.3626, 0.4956], ["H", "2i", 0.0172, 0.155, 0.3271], ["H", "2i", 0.0606, 0.8747, 0.4504], ["H", "2i", 0.0814, 0.9413, 0.8315], ["H", "2i", 0.134, 0.5388, 0.1579], ["H", "2i", 0.1323, 0.4697, 0.3417], ["H", "2i", 0.1239, 0.2256, 0.2254], ["H", "2i", 0.1703, 0.6588, 0.8501], ["H", "2i", 0.2053, 0.1741, 0.5425], ["H", "2i", 0.201, 0.1067, 0.7267], ["H", "2i", 0.259, 0.6651, 0.3823], ["H", "2i", 0.2395, 0.9253, 0.0278], ["H", "2i", 0.2465, 0.6013, 0.6467], ["H", "2i", 0.2587, 0.5556, 0.9449], ["H", "2i", 0.3871, 0.4569, 0.5974], ["H", "2i", 0.3613, 0.9525, 0.6168], ["H", "2i", 0.4471, 0.09, 0.1085], ["H", "2i", 0.4356, 0.7754, 0.6067], ["H", "2i", 0.461, 0.1082, 0.4687], ["H", "2i", 0.4584, 0.3448, 0.8761], ["H", "2i", 0.4894, 0.9065, 0.1081], ["H", "2i", 0.4884, 0.4186, 0.178], ["H", "2i", 0.4919, 0.6987, 0.2661], ["Si", "2i", 0.2758, 1.008, 0.248], ["C", "2i", -0.0186, 0.4281, 0.7916], ["C", "2i", 0.0118, 0.2666, 0.7926], ["C", "2i", 0.0571, 0.3695, 0.5896], ["C", "2i", 0.063, 0.1215, 0.2427], ["C", "2i", 0.105, 0.5825, 0.3403], ["C", "2i", 0.0905, 0.2112, 0.5926], ["C", "2i", 0.0923, 0.2717, 0.9185], ["C", "2i", 0.1788, 0.2197, 0.7236], ["C", "2i", 0.1967, 0.5454, 0.85], ["C", "2i", 0.2709, 0.488, 0.6484], ["C", "2i", 0.3715, 0.9788, 0.1105], ["C", "2i", 0.3587, 0.4972, 0.7798], ["C", "2i", 0.392, 0.3388, 0.7826], ["C", "2i", 0.5052, 0.1057, 0.3861], ["O", "2i", 0.1884, 0.8391, 0.2624]], "relaxed_in": "r²SCAN+rVV10", "starting_structure": "a measured one from the Crystallography Open Database"}, "ground_state": {"method": "r²SCAN+rVV10", "program": "dft", "energy_above_hull_meV_per_atom": 148, "band_gap_eV": 5.38, "magnetic_order": "none"}, "notes_on_the_results": {"notes": ["Spin–orbit coupling doesn't change the gap in r²SCAN on this structure, and so is taken not to change HSE06's.", "The remaining notes are on the crystal's structure and ground state.", "Its volume ends 7% smaller than in the measured structure from which it began. The calculation leaves out thermal and zero-point expansion."]}, "run_times": {"this_property": ["HSE06 single point with band energies (80 atoms, 12 k-points, bands at 6 k-points): 69 s on 32 vCPUs (Intel Xeon).", "r²SCAN single point, 2 runs (80 atoms): 12 s (16 k-points) and 19 s (72 k-points) on 16 vCPUs.", "r²SCAN single point with band energies, 2 runs (80 atoms, 16 k-points): 39 s (bands at 51 k-points) and 74 s (bands at 86 k-points) on 16 vCPUs (Intel Xeon).", "r²SCAN+SOC single point with band energies (80 atoms, 16 k-points, with a search for the band edges over many further k-points): 31 s on 16 vCPUs (Intel Xeon).", "Together these used 83 vCPU-minutes.", "Of these, the runs added for a study of the band edges with spin–orbit coupling (methods run: r²SCAN, r²SCAN+SOC) used 47 vCPU-minutes.", "A calculation may also rest on runs that weren't added for it."]}}